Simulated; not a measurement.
{"formula": "CdIn2O4", "space_group": "Fd-3m", "property": "relaxed structure and ground state", "method": {"name": "HSEsol", "program": "dft", "in_general": "The crystal is relaxed with density functional theory in a plane-wave PAW code, using HSEsol, a hybrid of PBEsol with a quarter of exact exchange at short range, with spin. DFT starts from a learned potential's guess (PET-MAD or PET-OMat) where that lies near the starting structure, and from the starting structure too where the guess goes far. A few collinear magnetic orders are tried wherever a moment survives, and the relaxation keeps the starting symmetry unless such an order lowers it. All this is at 0 K, for perfectly ordered crystals, without zero-point energy, spin–orbit coupling, a Hubbard U or long-range dispersion forces. Here r²SCAN relaxes each crystal first and searches its magnetic orders. HSEsol then relaxes it again on a coarser k-mesh, and its energy is corrected to the usual mesh by the change that r²SCAN shows between the two. In HSE06, where we tested it, that leaves an error of about 2 meV per atom in an insulator, and up to 20 in a metal. Where both functionals give a crystal no moments and a gap of over 0.15 eV, and r²SCAN shows that the coarser mesh displaces its structure, that is corrected in the same way.", "caveats": ["HSEsol keeps HSE06's screening length, which HSE06's authors chose partly by its agreement with 13 solids' measured band gaps, and this crystal may have been among them.", "It is calculated as a normal spinel, with all the Cd on the tetrahedral sites. Real samples can be partly inverted."]}, "structure": {"origin_choice": 2, "cell": {"a": 9.109}, "sites": [["Cd", "8a", 0.125, 0.125, 0.125], ["In", "16d", 0.5, 0.5, 0.5], ["O", "32e", 0.2631, 0.2631, 0.2631]], "relaxed_in": "HSEsol", "starting_structure": "a measured one from the Crystallography Open Database", "before_relaxation": {"space_group": "Fd-3m", "origin_choice": 2, "cell": {"a": 9.166}, "sites": [["Cd", "8a", 0.125, 0.125, 0.125], ["In", "16d", 0.5, 0.5, 0.5], ["O", "32e", 0.26, 0.26, 0.26]]}}, "values": {"volume_Å3_per_atom": 13.5, "density_g_per_cm3": 7.14, "formation_energy_eV_per_atom": -1.563, "band_gap_eV": 2.56, "least_direct_gap_eV": 2.63, "magnetic_order": "none"}, "measured": ["Measured at an unlisted temperature: a = 9.166 Å (Zeitschrift für Kristallographie 140, 410, 1974; COD 8104161). The relaxed volume is 1.9% smaller. In the measured cell, the relaxed fractional coordinates put every atom within 0.05 Å of its measured place."], "notes_on_the_results": {"notes": ["Relaxed CdIn₂O₄: space group Fd-3m, 14 atoms in the primitive cell, 13.50 Å³ per atom, 7.14 g/cm³", "Neighbours: Cd has 4 O at 2.18 Å [CdO₄ tetrahedron]. In has 6 O at 2.16 Å [InO₆ octahedron, angles 84 to 96°]. O has 3 In at 2.16 Å and 1 Cd at 2.18 Å. The shortest In–In distance is 3.22 Å, Cd–In 3.78 Å and Cd–Cd 3.94 Å.", "Formation energy: −1.563 eV per atom, from hcp Cd (space group P6_3/mmc), tetragonal In (space group I4/mmm) and O₂ molecules.", "Magnetism: no moments.", "r²SCAN had relaxed the crystal to 13.91 Å³ per atom.", "Band gap (HSEsol): 2.56 eV, indirect, from L to Γ. The least direct gap is 2.63 eV, at Γ. On this structure r²SCAN's gap is 1.70 eV, and its least direct gap is 1.76 eV."]}, "run_times": {"this_calculation": ["r²SCAN single point, 4 runs (14 atoms): from 3 s (3×3×3 k-mesh) to 9 s (6×6×6 k-mesh) on 4 vCPUs, summing to 23 s.", "r²SCAN relaxation (14 atoms, 4×4×4 k-mesh, 5 steps): 9 s on 4 vCPUs (Intel Xeon Platinum 8488C).", "HSEsol relaxation (14 atoms, 3×3×3 k-mesh, 4 steps): 59 s on 16 vCPUs (AMD EPYC).", "r²SCAN single point with band energies, 2 runs (14 atoms, 4×4×4 k-mesh): 10 s (bands at 16 k-points) and 15 s (bands at 32 k-points) on 4 vCPUs (Intel Xeon).", "HSEsol single point (14 atoms, 4×4×4 k-mesh): 19 s on 16 vCPUs (AMD EPYC).", "Together these used 25 vCPU-minutes."]}}